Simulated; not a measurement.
{"step": "Ni(CH2CHCH2)2* → Ni(CH2CHCH2)* + CH2CHCH2*", "covered_by": "Ni*, 24 in the cell, or 22.9 a nm²", "face": "δ-Ni₂Si(100)", "about": "Part of a network of reactions for the thermal atomic layer deposition of Ni2Si on itself. The slab was cut from the crystal at rev-vdW-DF2's lattice (a = 5.016, b = 3.715, c = 7.040 Å), and is 6.9 Å thick, with its lowest 44% of atoms held and Ni outermost. In rev-vdW-DF2 it had the lowest surface energy, by only 1 to 3%, of 57 endings of 9 low-index faces that aren't polar, each in its smallest cell, at chemical potentials midway between those of the film's equilibria with its two neighbouring solids. In rev-vdW-DF2's tests of this slab with Cl, CO and an adatom, a finer k-mesh than the energies' moved an energy of adsorption by up to 0.007 eV (0.5%), a wider cell (where the site was the same) by 0.009 eV (0.7%), and more held layers by 0.07 eV (5.0%), where the percentages are of those energies' mean size. The film is taken to be this form of the crystal, though it may grow in another, or be amorphous.", "method": "Plane-wave PAW DFT in our DFT code. rev-vdW-DF2 made the structures and vibrations, from starts that learned potentials proposed, and r²SCAN+rVV10, optB88-vdW and RPBE are single points on those structures. optB88-vdW is close kin to rev-vdW-DF2, so their agreement shows little. RPBE has no dispersion, so it binds large fragments too weakly, to the slab and to each other. A star marks what is adsorbed. Energies are electronic, with no zero-point energy unless they say so. PET-MAD ran with D3 dispersion. The slab is Ni48Si24, with its lowest 32 atoms held, in a cell of 1.05 nm² by 25 Å, with a dipole correction. Its k-mesh is 2×2 shifted for structures and 3×3 for energies, which are extrapolated from a Gaussian smearing of 0.2 eV. Each energy had a search for lower electronic states. rev-vdW-DF2's also tested for a magnet, and the other methods have spin only where it found one. In a bond or a structure the slab's atoms are marked (s) and the layer's (l), and z is from the slab's highest atom under the layer alone. Atoms count as bonded within 1.22 times the sum of their covalent radii plus 0.1 Å, and hollows of different stacking aren't told apart. Wavenumbers are with the slab held still, so by the reduced mass the stretch of a bond to one of its atoms is too low, by up to about half where that atom is much the lighter. The layer is held still too, so the stretch of a heavy atom's bond to one of its light atoms can be several times too low. The layer serves as the surface. Its atoms stay near their places in the lowest arrangement found in which all touch the slab, and none of the slab's moves by over about 1.8 Å. Each energy is taken against that layer alone. Whatever the equation names is added to the whole layer. Whether such a layer would form, or last at a process's temperature, isn't tested here. Each reactant and product is at its lowest found, in a cell of its own with the whole layer.", "the_layer_alone_in_rev-vdW-DF2": {"copies_by_their_bonds": {"Ni to 1 Ni": 8, "Ni to 3 Ni and 2 Si": 4, "Ni to 3 Ni": 4, "Ni to 1 Ni and 1 Si": 4, "Ni to 4 Ni and 1 Si": 4}, "contacts_of_bonding_length_between_copies": {"Ni–Ni": 72}}, "search": "The learned potential PET-MAD began 32 scans, and refined the lowest. DFT tried 3 of its lowest paths, and a lower one may exist. Moves between sites are taken to be faster than the step.", "known_errors": ["Against 15 barriers of small molecules on Ru, Rh, Ir and NiAl, derived from measurements (three are those of functionals that match molecular beams, one of them RPBE), the mean absolute error was 0.41 eV (46% of the mean size) in rev-vdW-DF2, 0.50 (55%) in r²SCAN+rVV10, 0.35 (39%) in optB88-vdW and 0.16 (18%) in RPBE. On average rev-vdW-DF2 put the 7 from the gas 0.56 eV (77%) too low, the 5 splittings on the surface 0.29 eV (31%) too low and the 3 recombinations 0.28 eV (22%) too high. In rev-vdW-DF2, 29 differences between them of over 0.2 eV (0.87 on average) were 58% off, and 86% had the right sign. So rev-vdW-DF2 missed our pass mark (0.2 eV and 25%, with differences under 50% off and 85% right in sign). RPBE met it. Trends between faces are barely tested. No measured case had a halogen, a precursor or a large ligand, or was on Mo or a silicide.", "In all 26 whole reactions that were checked against tabulated enthalpies (of metal halides, carbonyls and RuO₄), all four methods put the way from the gaseous precursor to the film too far uphill, by a mean 1.6 to 1.9 eV a molecule (47% to 57% of the mean size). Their spread doesn't show this error, and how it's shared among the steps is unknown.", "That check is of clean faces. Among spectators only two values were checked, water's binding among O on Ru and CO's barrier to burning among O on Rh (with 0.44 of a layer, against the measured 0.5), and the mean absolute error was 0.18 eV (20% of the mean size) in rev-vdW-DF2, 0.33 (37%) in r²SCAN+rVV10, 0.18 (21%) in optB88-vdW and 0.27 (30%) in RPBE. These are too few for a pass.", "A lower arrangement may exist. A fragment that is no step's reactant has seldom had such a start.", "Of 161 random states and tops on covered faces, a search twice as long from another seed found one lower by over 0.1 eV for 29 (18%), by 1.12 eV at most, and only a higher one for 25. It found one for 1 of the 2 that had none.", "In 14 random cases with no spin in the narrower cells, VASP's r²SCAN+rVV10 gave the saddles' heights over their two ends within 0.008 eV of this program's on average (1.0% of their mean size), and 0.04 eV at worst."], "outcome": "On the lowest proposed path DFT found no saddle, and its start relaxed straight to the products. The top is no stationary point: DFT relaxed it with its reacting coordinates held where PET-MAD's path was highest, and with springs on any other bond within the adsorbate that was about to part.", "top_above_the_reactants_eV": {"covered": {"rev-vdW-DF2": 0.13, "r²SCAN+rVV10": 0.08, "optB88-vdW": 0.16, "RPBE": 0.17, "range": "0.09 eV, 67% of their mean size (0.08 eV without RPBE)"}, "clean": {"rev-vdW-DF2": 0.34, "r²SCAN+rVV10": 0.33, "optB88-vdW": 0.35, "RPBE": 0.32}}, "top_above_the_free_molecule_eV": {"covered": {"rev-vdW-DF2": -3.51, "r²SCAN+rVV10": -3.69, "optB88-vdW": -3.47, "RPBE": -1.65, "range": "2.04 eV, 66% of their mean size (0.22 eV without RPBE)", "signs": "agree"}, "clean": {"rev-vdW-DF2": -2.71, "r²SCAN+rVV10": -3.03, "optB88-vdW": -2.57, "RPBE": -1.05}}, "rates": {"about": "By transition-state theory, at kT/h over the highest in free energy of the top and the two sides, with no tunnelling, diffusion or count of equivalent paths. Where two fragments meet, a constant is per site, and is to be multiplied by both coverages. The adsorbate's atoms vibrate harmonically on a rigid slab, with imaginary modes and those under 50 cm⁻¹ raised to that, which understates the entropy of what is loosely bound. They leave out the layer's own vibrations and the entropy of its arrangements. The products apart have no energy here, so no rise to them is counted.", "°C": [200, 300, 400], "forward": {"rev-vdW-DF2_zero_point_change_to_the_top_eV": 0.0, "rev-vdW-DF2_prefactor_over_the_top_at_300_°C_per_s": "2.2e+12", "log10_rate_constant_per_s": {"rev-vdW-DF2": [11.0, 11.2, 11.4], "r²SCAN+rVV10": [11.5, 11.6, 11.7], "optB88-vdW": [10.7, 11.0, 11.2], "RPBE": [10.5, 10.9, 11.1], "range": [1.0, 0.7, 0.6], "range_without_RPBE": [0.8, 0.6, 0.5]}}, "from_the_gas": {"about": "Of an ideal gas that is trapped at every collision, and then either leaves or takes this step, on 15 sites a nm².", "collisions_per_site_and_s_at_10_Pa": [6800.0, 6200.0, 5700.0], "log10_chance_per_collision": {"rev-vdW-DF2": [0.0, 0.0, 0.0], "r²SCAN+rVV10": [0.0, 0.0, 0.0], "optB88-vdW": [0.0, 0.0, 0.0], "RPBE": [0.0, 0.0, 0.0], "range": [0.0, 0.0, 0.0], "range_without_RPBE": [0.0, 0.0, 0.0]}}}, "in_rev-vdW-DF2": {"apart": {"Ni(CH2CHCH2)2*": "Ni to 6 Ni; C to 1 Ni (×5); C to 2 Ni"}, "along_the_path": {"top": {"eV_against_the_top_on_the_structures_mesh": 0.0, "parting_Ni1–C2_Å": 2.41, "bonded": "Ni to 5 Ni; C to 1 Ni (×4); C to 2 Ni; H to 1 Ni"}, "after": {"eV_against_the_top_on_the_structures_mesh": -0.09, "parting_Ni1–C2_Å": 3.02, "bonded": "Ni to 6 Ni; C to 1 Ni (×3); C to 2 Ni; H to 1 Ni"}}, "at_the_top": {"bonds_to_the_slab_Å": {"Ni1–Ni(l)": [2.39, 2.42, 2.43, 2.47, 2.56], "C2–Ni(l)": [1.99], "C5–Ni(l)": [2.05], "C7–Ni(l)": [2.0], "C10–Ni(l)": [1.99, 2.06], "H11–Ni(l)": [1.78], "C13–Ni(l)": [2.31]}, "own_bonds_Å": {"C2–C5": 1.47, "C5–C7": 1.42, "C10–H11": 1.15, "Ni1–C13": 2.22, "C10–C13": 1.46, "Ni1–C15": 1.99, "C13–C15": 1.42}, "bader_charge_e": -0.37, "bader_charges_e": {"Ni1": 0.23, "C2": -0.18, "C5": -0.1, "C7": -0.13, "C10": -0.22, "C13": -0.1, "C15": -0.12}, "work_function_eV": {"the_layer_alone": 4.95, "with_it": 4.21}, "moment_of_the_cell_μB": {"the_layer_alone": 10.81, "with_it": 8.7}, "wavenumbers_cm-1": "55 72 91 106 140 143 173 181 193 299 330 370 398 421 442 447 454 642 675 685 703 833 869 880 886 893 916 958 960 986 1077 1163 1176 1201 1205 1332 1352 1360 1387 1441 1448 2436 2897 2973 3003 3006 3025 3031 3038 3077 3083", "structure_Å": "Ni1 0.00 0.00 2.95; C2 2.07 0.07 4.19; H3 1.32 0.81 4.51; H4 1.96 -0.89 4.72; C5 3.44 0.60 4.24; H6 4.22 -0.14 4.45; C7 3.78 1.97 4.28; H8 3.00 2.73 4.39; H9 4.77 2.27 4.65; C10 -3.09 0.08 3.79; H11 -3.57 -0.93 4.08; H12 -3.76 0.91 4.05; C13 -1.74 0.21 4.31; H14 -1.50 1.16 4.80; C15 -0.86 -0.88 4.51; H16 -0.13 -0.84 5.33; H17 -1.24 -1.89 4.29; Ni(l) -0.02 0.06 0.49; Ni(l) -0.55 2.16 1.71; Ni(l) 2.24 -0.52 2.29; Ni(l) 0.56 -2.04 1.76; Ni(l) -2.19 0.57 2.08; Ni(l) 3.85 1.36 2.38; Ni(l) -3.85 -1.17 2.33"}}, "notes": ["The two faces' tops are bound in unlike ways, so their difference includes a change of path."], "doubts": ["Some of these results are doubtful; see the notes after them."], "notes_on_the_results": {"doubts": ["Ni(CH2CHCH2)2* has a moment in r²SCAN+rVV10 that differs from rev-vdW-DF2's by over 2 μB, so that energy may include the slab's own magnetism.", "In rev-vdW-DF2 2 of 6 starts of Ni(CH2CHCH2)2* didn't stay as they were. The lowest of those became Ni(CH2CHCH2)* + CH2CHCH2*, 0.10 eV below the given state, which may be short-lived.", "The top has a moment in r²SCAN+rVV10 that differs from rev-vdW-DF2's by over 2 μB, so that energy may include the slab's own magnetism.", "The layer alone has a moment in r²SCAN+rVV10 that differs from rev-vdW-DF2's by over 2 μB, so that energy may include the slab's own magnetism."]}, "run_times": ["a search for a fragment's layers with the learned potential PET-MAD (97 atoms): 2,556 s on 16 vCPUs (AMD EPYC).", "anneals by molecular dynamics, and relaxations with a learned potential, and not DFT (96 atoms): 114 s on one shared H100.", "relaxations with a learned potential, and not DFT (96 atoms): 1 s on one shared H100.", "rev-vdW-DF2 relaxation of a slab in our DFT code, 5 runs (96 atoms): 242 to 462 s each on 16 vCPUs (AMD EPYC, Intel Xeon).", "rev-vdW-DF2 single point on a slab in our DFT code, with a search for lower electronic states, 3 runs (96 atoms): 377 to 910 s each on 16 vCPUs (AMD EPYC, Intel Xeon).", "a search for a fragment's poses with the learned potential PET-MAD (113 atoms): 1,697 s on 16 vCPUs (AMD EPYC).", "a search for a step's saddles with the learned potential PET-MAD (113 atoms): 1,491 s on 16 vCPUs (AMD EPYC).", "rev-vdW-DF2 search for a saddle and its ends in our DFT code, with the learned potential PET-MAD choosing the steps (113 atoms): 1,619 s on 16 vCPUs (AMD EPYC).", "r²SCAN+rVV10 single point on a slab in our DFT code, with a search for lower electronic states (96 atoms): 1,243 s on 16 vCPUs (Intel Xeon).", "optB88-vdW single point on a slab in our DFT code, with a search for lower electronic states (96 atoms): 943 s on 16 vCPUs (Intel Xeon).", "RPBE single point on a slab in our DFT code, with a search for lower electronic states (96 atoms): 274 s on 16 vCPUs (AMD EPYC).", "rev-vdW-DF2 single point on a slab in our DFT code, with a search for lower electronic states (113 atoms): 190 s on 32 vCPUs (AMD EPYC).", "r²SCAN+rVV10 single point on a slab in our DFT code, with a search for lower electronic states (113 atoms): 651 s on 32 vCPUs (AMD EPYC).", "optB88-vdW single point on a slab in our DFT code, with a search for lower electronic states (113 atoms): 202 s on 32 vCPUs (AMD EPYC).", "RPBE single point on a slab in our DFT code, with a search for lower electronic states (113 atoms): 146 s on 32 vCPUs (AMD EPYC).", "rev-vdW-DF2 force constants of an adsorbate by finite differences in our DFT code, 3 runs (113 atoms): 1,165 to 2,279 s each on 16 vCPUs (AMD EPYC, Intel Xeon)."]}